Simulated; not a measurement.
{"formula": "Cs2ZnCoO4", "space_group": "Fddd", "property": "altermagnetism and spin splitting", "method": {"name": "r²SCAN+U (U = 2.3 eV on Co)", "program": "dft", "known_error": "Its classing of a given order agreed with a second analysis for all 137 antiferromagnets in our tests, so it is as sure as the calculated order and structure."}, "notes": ["These values belong to the calculated collinear order, which may well not be the real one, and another order would have others.", "The remaining notes are on the crystal's structure and ground state.", "In our tests on oxides, the gap in r²SCAN with a U missed measured ones by 0.5 eV on average, and was about as often too wide as too narrow.", "r²SCAN+U can choose the wrong magnetic order, or give one to a crystal that really has none."], "values": {"is_altermagnet": false, "largest_spin_moment_within_a_sphere_μB": 2.96}, "structure": {"origin_choice": 2, "cell": {"a": 5.029, "b": 12.273, "c": 21.525}, "sites": [["Cs", "16g", 0.125, 0.125, 0.2988], ["Zn", "8a", 0.125, 0.125, 0.125], ["Co", "8b", 0.125, 0.125, 0.625], ["O", "32h", 0.1037, 0.2917, 0.8303]], "relaxed_in": "r²SCAN+U (U = 2.3 eV on Co)", "starting_structure": "a calculated one from the Alexandria database"}, "ground_state": {"method": "r²SCAN+U", "program": "dft", "energy_above_hull_meV_per_atom": 114, "magnetic_order": "antiferromagnetic", "kind_of_order_is_decided_in_this_method": false}, "notes_on_the_results": {"notes": ["In the calculated order, spins are opposed in all of the Co–Co pairs at 5.03 Å and in 3/4 at 6.32 Å. The real crystal's pattern can be another.", "It isn't an altermagnet, since a translation takes one spin's atoms to the other's, which makes the two spins' bands the same at every k-point. None of the orders that were searched is one."]}}